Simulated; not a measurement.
{"formula": "MgAl2O4", "space_group": "Imma", "property": "relaxed structure and formation energy", "method": {"name": "r²SCAN", "program": "dft", "known_error": "On oxides and halides in our tests, it missed measured formation enthalpies by 0.07 eV per atom and volumes by 1% on average. Its competing phases and elements may have used any of our builds. Put on one zero, their energies agreed within 0.13 meV per atom in nine of ten, but about one magnetic run in fifty ended in another state."}, "notes": ["A learned potential took the relaxation's first steps, and DFT finished it. No distortion of lower symmetry was looked for, except any that an order of spins or orbitals brings, so the crystal may be unstable against one.", "The hull is built from a list of measured and predicted phases of these elements, in the same method. Most of those were relaxed by a learned potential and then loosely by DFT, which in a few left the potential's cell as it was.", "A label such as Al1 counts that element's sites, in the structure's order.", "The formation energy is relative to hcp Mg, fcc Al and O₂ molecules.", "The gap in r²SCAN is typically 20 to 30% too narrow, by our tests."], "values": {"formation_energy_eV_per_atom": -3.215, "energy_above_hull_meV_per_atom": 39, "cohesive_energy_eV_per_atom": 6.11, "band_gap_eV": 5.65, "gap_is_direct": true, "least_direct_gap_eV": 5.65, "density_g_per_cm3": 3.64, "volume_Å3_per_atom": 9.27, "magnetic_order": "none", "dimensions_of_bonding": 3, "is_polar": false, "nearest_neighbours_Å": {"Al–O": 1.78, "Mg–O": 2.01}, "neighbours": {"Mg": "6 O (4 at 2.01 and 2 at 2.04 Å) [MgO₆ octahedron, angles 85 to 95°]", "Al1": "6 O (2 at 1.89 and 4 at 1.95 Å) [AlO₆ octahedron, angles 86 to 94°]", "Al2": "4 O (2 at 1.78 and 2 at 1.83 Å) [AlO₄ tetrahedron]", "O1": "2 Al at 1.78 and 1.89 Å and 2 Mg at 2.01 Å", "O2": "3 Al (1 at 1.83 and 2 at 1.95 Å) and 1 Mg at 2.04 Å"}, "shortest_distances_of_other_pairs_Å": {"Mg–Mg": 2.83, "Mg–Al": 2.84, "Al–Al": 2.86}, "lowest_mixture_of_other_formulas": [{"formula": "Mg3Al14O24", "space_group": "Cm", "share_of_atoms": 0.837, "formation_energy_eV_per_atom": -3.26, "structure_is_from": "the Materials Project"}, {"formula": "MgO", "space_group": "Fm-3m", "share_of_atoms": 0.163, "formation_energy_eV_per_atom": -2.973, "structure_is_from": "the Materials Project"}], "energy_above_that_mixture_meV_per_atom": -2}, "measured": ["Measured on MgAl2O4 (Fd-3m): cohesive energy 6.101 eV per atom.", "Measured on MgAl2O4 (spinel, Fd-3m): density 3.58 g/cm³ (transparent ceramic).", "Measured on MgAl2O4 (Fd-3m): density 3.58 g/cm³ (293 K).", "Measured on MgAl2O4 (spinel, Fd-3m): density 3.6 g/cm³ (298 K).", "Measured on MgAl2O4 (spinel, Fd-3m): formation enthalpy -2288 kJ/mol, or -3.3877 eV/atom (298 K).", "Measured on MgAl2O4 (spinel, Fd-3m): formation enthalpy -2300.3 kJ/mol (298 K, assessed for consistency with phase equilibria).", "Measured on MgAl2O4 (spinel, Fd-3m): formation enthalpy -552.6 kcal/mol (298.15 K, equilibrium).", "Measured on MgAl2O4 (Fd-3m): volume 9.45 Å³/atom (diffraction).", "Measured on MgAl2O4 (Fd-3m): volume 9.42 Å³/atom (diffraction)."], "structure": {"cell": {"a": 5.65, "b": 5.715, "c": 8.04}, "sites": [["Mg", "4c", 0.25, 0.25, 0.25], ["Al", "4a", 0, 0, 0], ["Al", "4e", 0, 0.25, 0.6345], ["O", "8h", 0, 0.0008, 0.2346], ["O", "8i", 0.2354, 0.25, 0.9966]], "relaxed_in": "r²SCAN", "before_relaxation": {"source": "a calculated one from the Materials Project", "space_group": "Imma", "cell": {"a": 5.645, "b": 5.712, "c": 8.031}, "sites": [["Mg", "4c", 0.25, 0.25, 0.25], ["Al", "4a", 0, 0, 0], ["Al", "4e", 0, 0.25, 0.6343], ["O", "8h", 0, 0.0007, 0.2346], ["O", "8i", 0.2353, 0.25, 0.9965]]}}, "notes_on_the_results": {"notes": ["Through its 6 O, Mg shares edges with 2 Mg and 4 Al, and corners with 6 Al. Through its 6 O, Al1 shares edges with 4 Mg and 2 Al, and corners with 6 Al (Al–O–Al 124 to 126°). Through its 4 O, Al2 shares corners with 6 Mg and 6 Al (Al–O–Al 124 to 126°).", "The crystal lies 39 meV per atom above another structure of this formula, a measured one (COD 9005807) in space group Fd-3m. That structure has a formation energy of −3.254 eV per atom and 9.4 Å³ per atom, and is listed with 14 atoms in its primitive cell. On its own mesh of k-points, that structure's gap is 6.2 eV in r²SCAN.", "No moments survive from a start with parallel spins.", "The band gap is direct, at Γ. The valence bands are as high at a point near k = (0, 0.2, 0), to within 0.01 eV. Here k is in the reciprocal axes of the conventional cell."]}, "run_times": {"relaxation_and_ground_state": ["The learned potential PET-MAD, first guess at the structure, which DFT may not use (14 atoms): 10 s on 4 vCPUs (AMD EPYC).", "r²SCAN single point, 2 runs (14 atoms): 10 s (4×4×4 k-mesh, spin-polarised) and 10 s (300 k-points) on 4 vCPUs (AMD EPYC).", "r²SCAN relaxation (14 atoms, 4×4×4 k-mesh, 5 steps): 9 s on 4 vCPUs (AMD EPYC).", "r²SCAN single point with band energies, 2 runs (14 atoms, 4×4×4 k-mesh): 7 s (bands at 11 k-points) and 12 s (bands at 92 k-points) on 4 vCPUs (AMD EPYC).", "Together these used 3.9 vCPU-minutes."]}}